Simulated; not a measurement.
{"formula": "SmIrSb", "space_group": "Pnma", "property": "Mössbauer parameters", "of": {"nucleus": "193Ir"}, "method": {"name": "r²SCAN", "program": "our DFT code", "known_error": "These runs use's own PAW data, which differ from the ground state's."}, "notes": ["Spin–orbit coupling is left out, which can move the gradients at and beside Ir and Sb. In our tests it moved some heavy elements' by next to nothing, and Bi's in Bi₂Se₃ by over half.", "The remaining notes are on the crystal's structure and ground state.", "Sm is calculated as trivalent, with its 4f electrons held in the core, so their moment and levels are left out. Its PAW file is pslibrary's, regenerated with an added f projector that was set by agreement with VASP.", "The ground state's values with spin–orbit coupling are our DFT code's without it, plus the changes that VASP finds in r²SCAN, since our DFT code can't add it with our PAW files that hold 4f electrons in the core."], "values": {"sites": {"Ir": {"isomer_shift_mm_per_s": -0.09, "quadrupole_splitting_mm_per_s": 1.55, "Vzz_1e21_V_per_m2": 9.63, "asymmetry": 0.53, "Vzz_axis": "towards a neighbouring Sb"}}}, "structure": {"cell": {"a": 7.311, "b": 4.547, "c": 7.912}, "sites": [["Sm", "4c", 0.0139, 0.25, 0.193], ["Ir", "4c", 0.2958, 0.25, 0.9112], ["Sb", "4c", 0.1773, 0.25, 0.588]], "relaxed_in": "r²SCAN", "starting_structure": "a calculated one from the Materials Project"}, "ground_state": {"method": "r²SCAN", "program": "our DFT code", "energy_above_hull_meV_per_atom": 0, "magnetic_order_without_4f_moments": "none"}, "notes_on_the_results": {"notes": ["The parameters are for atoms at rest. Velocities are for the γ ray of 73 keV. The splitting has the sign of eQVzz, for the ground level's tabulated quadrupole moment Q of +751 mb (Stone, IAEA, INDC(NDS)-0833, 2021).", "By Löwdin's projections in our DFT code, Ir's d orbitals hold 8.22 electrons, and dxy + dx²−y² − (dxz + dyz)/2 − dz² is −0.02, with z along the axis of Vzz. These counts move charge from anions to cations, so they compare only between sites with like neighbours, and to about 0.03 electron. A positive imbalance makes Vzz more positive, but uneven p orbitals, which aren't counted, often outweigh it.", "The isomer shift is against Ir metal, from the density at the nucleus by a straight line that is fitted to the measured shifts of 7 sites. So few sites make the known error itself unsure, and five of them are complex ions, which we calculated in salts of our own choice. Any hyperfine field from the 4f moments of Sm is left out."]}, "run_times": {"this_property": ["Our DFT code, r²SCAN single point with electric field gradients (12 atoms, 672 k-points): 2.9 min on 4 vCPUs (Intel Xeon).", "Our DFT code, r²SCAN single point with electric field gradients on a coarser k-mesh as a check (12 atoms, 320 k-points): 26 s on 4 vCPUs (Intel Xeon).", "Our DFT code, r²SCAN single point (12 atoms, 320 k-points): 45 s on 4 vCPUs (AMD EPYC).", "Together these used 16 vCPU-minutes."]}}